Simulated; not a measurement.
{"formula": "Pu3SnH", "space_group": "Pm-3m", "property": "relaxed structure and formation energy", "method": {"name": "r²SCAN", "program": "dft", "known_error": "On compounds of Pa to Cm in our tests, with or without rVV10, it missed over 50 measured formation enthalpies by 0.07 to 0.08 eV per atom and 147 volumes by 2.2% on average."}, "notes": ["A learned potential took the relaxation's first steps, and DFT finished it. No distortion of lower symmetry was looked for, except any that an order of spins or orbitals brings, so the crystal may be unstable against one.", "The values with spin–orbit coupling rest on a further run, with no atom moved and the spins started along c. All the others leave it out. With Pa to Cm we haven't tested the coupling's effect on the formation energy against measurement, and it can differ much between functionals and between programs.", "The hull is built from a list of measured and predicted phases of these elements, in the same method. Most of those were relaxed by a learned potential and then loosely by DFT, which in a few left the potential's cell as it was.", "In our tests the cohesive energies of Th to Cm missed by up to 1 eV per atom.", "The density takes Pu's mass number as 244.", "The states at the Fermi level are averaged over about 0.1 eV.", "The formation energy leaves out zero-point energy, which matters with so much hydrogen.", "Our list of phases has no other structure of this formula, so none was compared.", "A partly filled 5f shell has several states in r²SCAN, and a calculation can end in one that is up to 0.1 eV per atom above the lowest, with another gap and another ranking of the magnetic orders. In our tests, r²SCAN's volumes for metals with moments on plutonium ran from 6% too small to 10% too large.", "The moments on plutonium are the spins alone, without the orbital moment, which opposes the spin and is usually as large or larger. The real moments on plutonium, and their order, may be quite different, and in many such metals they vanish. With five 5f electrons plutonium's real moment is about 1 μB at most, and with six it is zero, so a larger spin here doesn't mean a larger real moment.", "Plutonium has no stable isotope, so this crystal is radioactive.", "DFT can miss strong correlation in the 5f bands of plutonium, so the real states at the Fermi level may be quite different.", "r²SCAN can give a metal moments that are too large, or that the real one lacks, and can choose the wrong order."], "caution": "Some of these results are doubtful; see the notes after them.", "structure": {"cell": {"a": 4.839}, "sites": [["Pu", "3c", 0, 0.5, 0.5], ["Sn", "1a", 0, 0, 0], ["H", "1b", 0.5, 0.5, 0.5]], "relaxed_in": "r²SCAN", "before_relaxation": {"source": "a calculated one from the Alexandria database", "space_group": "Pm-3m", "cell": {"a": 4.797}, "sites": [["Pu", "3c", 0, 0.5, 0.5], ["Sn", "1a", 0, 0, 0], ["H", "1b", 0.5, 0.5, 0.5]]}}, "values": {"formation_energy_eV_per_atom": -0.627, "energy_above_hull_meV_per_atom": 0, "cohesive_energy_eV_per_atom": 3.69, "band_gap_eV": 0.0, "states_at_fermi_level_per_eV_per_atom": 2.41, "unenhanced_sommerfeld_coefficient_mJ_per_K2_per_mol_of_atoms": 5.67, "density_g_per_cm3": 12.49, "volume_Å3_per_atom": 22.66, "magnetic_order": "ferromagnetic", "kind_of_order_is_decided_in_this_method": true, "net_moment_μB_per_formula_unit": 18.77, "formation_energy_with_spin_orbit_eV_per_atom": -0.573, "band_gap_with_spin_orbit_eV": 0.0, "states_at_fermi_level_with_spin_orbit_per_eV_per_atom": 1.05, "dimensions_of_bonding": 3, "is_polar": false, "nearest_neighbours_Å": {"Pu–H": 2.42, "Pu–Sn": 3.42}, "neighbours": {"Pu": "2 H at 2.42 Å (180° apart), 8 Pu at 3.42 Å and 4 Sn at 3.42 Å", "Sn": "12 Pu at 3.42 Å [cuboctahedron]", "H": "6 Pu at 2.42 Å [HPu₆ octahedron]"}, "lowest_mixture_of_other_formulas": [{"formula": "Pu3Sn", "space_group": "Pm-3m", "share_of_atoms": 0.4, "formation_energy_eV_per_atom": -0.579, "structure_is_from": "the Materials Project"}, {"formula": "PuH2", "space_group": "Fm-3m", "share_of_atoms": 0.3, "formation_energy_eV_per_atom": -0.638, "structure_is_from": "the Materials Project"}, {"formula": "Pu2Sn", "space_group": "P6_3/mmc", "share_of_atoms": 0.3, "formation_energy_eV_per_atom": -0.595, "structure_is_from": "Alexandria"}], "energy_above_that_mixture_meV_per_atom": -25}, "notes_on_the_results": {"notes": ["The formation energy is relative to distorted δ-Pu (not its usual form, antiferromagnetic in r²SCAN, unlike the real metal), grey Sn and H₂ molecules.", "The relaxed crystal is itself among the listed phases, one from Alexandria.", "Spin–orbit coupling's change in the states at the Fermi level is so large that it may come from a sharp peak in the density of states, and is then unreliable."]}, "run_times": {"relaxation_and_ground_state": ["The learned potential PET-OMat, first guess at the structure, which DFT may not use (5 atoms): 9 s on 4 vCPUs (AMD EPYC).", "r²SCAN single point, 9 runs (spin-polarised): from 10 s (5 atoms, 5×5×5 k-mesh) to 6.7 min (10 atoms, 384 k-points) on 4 vCPUs (Intel Xeon), summing to 13 min.", "r²SCAN single point, 2 runs (20 atoms, spin-polarised): 16 s (108 k-points, light settings) and 35 s (242 k-points) on 16 vCPUs (AMD EPYC).", "r²SCAN relaxation (5 atoms, 500 k-points, spin-polarised, 6 steps): 98 s on 4 vCPUs (Intel Xeon).", "r²SCAN relaxation, 3 runs (spin-polarised): from 58 s (10 atoms, 6×6×6 k-mesh, 6 steps) to 3.5 min (20 atoms, 108 k-points, 7 steps) on 16 vCPUs, summing to 7.2 min.", "r²SCAN single point with band energies, 2 runs (5 atoms, 864 k-points, spin-polarised): 47 s (bands at 6 k-points) and 84 s (bands at 85 k-points) on 4 vCPUs (Intel Xeon).", "r²SCAN single point with density of states (5 atoms, 256 k-points, 2,048-point k-mesh for the density of states, spin-polarised): 34 s on 4 vCPUs (Intel Xeon).", "r²SCAN+SOC single point with density of states (5 atoms, 256 k-points, 2,048-point k-mesh for the density of states): 1.8 min on 16 vCPUs (Intel Xeon).", "Together these used 3.8 vCPU-hours."]}}